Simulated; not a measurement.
{"what": "One Ar atom of 50 eV hits bare Mo(110), at 30° from the normal, as an ion from a plasma would", "aimed_at": "point 2 of an evenly scattered sequence, travelling at 36° from the x axis", "series": "Other records change one of the energy, the projectile, the angle, the aim and the surface.", "method": "Born–Oppenheimer dynamics on r²SCAN forces from plane-wave PAW DFT in VASP, at a cutoff of 400 eV, with the PAW files Mo_sv_GW and Ar_GW, the Γ point, Gaussian smearing of 0.2 eV and no dipole correction. Our script moved the atoms by velocity Verlet, with a varying time step. The slab was relaxed in r²SCAN, to forces of 0.03 eV/Å, and starts at rest, with no thermal or zero-point motion. The Ar arrives as a neutral atom with 50 eV far from the surface, and stands for an ion that has been neutralised on its way in. The atoms at the slab's back are on weak springs, with friction and a mass of at least 16 daltons, so that they take up the shock as a deep solid would. Atoms over 5.4 Å to the side of the first contact have a weaker friction, which takes up what would have spread sideways, unless the projectile has touched them or they're off their sites. Spin-polarised states are tried as atoms come loose, but only for H and for those with two or more unpaired electrons when free, and not always for fast ones, which can be taken out from 1 Å beyond a bond's length. If a trial's state is lower, and the atom or group that gains the moment is loose, that gets the difference back as motion, having been pulled back by too high a state. Otherwise the difference is lost. Whatever comes clear of the slab is taken out of the cell, and its energy is corrected for the rest of its way by calculating it and the slab apart. The run ends 60 fs after the last atom had 1 eV or was on its way out, or at a limit of time or steps. It goes on for up to 510 fs after the hardest collision while a halogen, or a projectile heavier than He, is driven in and most of the energy is potential, since it may then rebound. If a bond has changed, an atom other than H is over 2 Å from its place, or the slab has gained or lost an atom, it's then relaxed with its back held, which is a sudden quench.", "surface": "The slab was cut from the bulk crystal, with 5 atomic layers. The lowest 2 are held at the bulk's places. For this impact it was repeated sideways, to 2.17 times the area. The cell is Mo₁₃₀, over 182 Å², and 8.8 Å thick. Here only 26 atoms count as its back, and the rest are free.", "known_errors": "This is one trajectory, and no yield or mean. The first collision changes smoothly with the aim and the energy, but what leaves and what damage stays can change wholly with a shift of a few tenths of an Å, as a real surface's vibrations would bring. The surface is undamaged, where one under a plasma is soon disordered. The electrons stay in their ground state, so an ion's neutralisation energy and any heating of the electrons are left out. Along the part of its path that lies no more than 1 Å outside the slab, Lindhard and Scharff's formula puts the projectile's loss to them at 1.2 eV (2% of its energy), which is only a rough guide for so slow an atom. The usual cells' sizes and frictions were tested with the learned potential NEP89 and a ZBL repulsion, on 780 impacts of Ar at 25 to 75 eV on 13 surfaces, against cells of about 800 to 1,500 atoms, which for the amorphous ones were wider but no deeper. The projectile's fate was the same in 97%, and the energy that it kept differed by a mean 0.4% of the impact's. Where either cell lost an atom off its top, both lost as many in about 70%. The counts of broken bonds differed by 28% of their mean. In r²SCAN this method passed our check against measured scattering and trapping of noble gases on Pt and W, which doesn't test damage or sputtering. For Xe of 4 to 14 eV on Pt(111), the 89 of 96 trajectories that left at the measured angles lost a mean 47% of their energy, against 53% measured at 800 K (Rettner, Barker and Bethune, Phys. Rev. Lett. 67, 2183 (1991), read off a later replot). Their mean error was 11% of the loss, and 34% of its larger changes, of which 94% had the right sign. That met the mark that we had set beforehand. Of He atoms of 8, 15 and 25 eV on W(100), in a narrower cell of 64 atoms with the c(2×2) reconstruction, 0 of 32, 4 of 32, 9 of 32 weren't reflected, which a thin slab and a short run overstate, against 1%, 6%, 20% measured (van Gorkum and Kornelsen, Radiat. Eff. 52, 25 (1980)). That met the mark that we had set beforehand.", "depths": "Depths count down from the host's top, which is the highest atom of its own elements in the slab at rest, outside any loose molecule, and are negative above that. Bonds are judged by distance.", "first_atoms_near_the_line_of_flight_in_r²SCAN": [{"atom": "Mo", "depth_Å": 0.0, "off_the_line_by_Å": 1.73, "bonded_to": "10 Mo", "its_shortest_bond_Å": 2.64, "Bader_charge_e": -0.06}, {"atom": "Mo", "depth_Å": 0.0, "off_the_line_by_Å": 0.96, "bonded_to": "10 Mo", "its_shortest_bond_Å": 2.64, "Bader_charge_e": -0.06}, {"atom": "Mo", "depth_Å": 2.12, "off_the_line_by_Å": 1.34, "bonded_to": "14 Mo", "its_shortest_bond_Å": 2.64, "Bader_charge_e": 0.06}, {"atom": "Mo", "depth_Å": 2.12, "off_the_line_by_Å": 1.32, "bonded_to": "14 Mo", "its_shortest_bond_Å": 2.64, "Bader_charge_e": 0.06}], "outcome_in_r²SCAN": "The Ar is reflected, and keeps 7.32 eV (14.6% of its energy). Nothing else leaves within 494 fs. Once relaxed, atoms of the slab that have moved by over 1 Å: 4 Mo (the deepest began level with the host's top), of which 2 took a like atom's place. The furthest move is 3.07 Å. Bonds between its remaining atoms that are broken: 23 Mo–Mo. New ones: 13 Mo–Mo (2.40 to 3.10 Å).", "the_trajectory_in_r²SCAN": {"fs": 494, "steps": 134, "the_projectile's_greatest_depth_Å": -0.43, "its_closest_approaches_Å": {"Mo": 1.45}, "what_came_clear": [{"what": "Ar", "through": "the top", "clear_after_fs": 103, "kinetic_energy_far_away_eV": 7.32, "degrees_from_the_normal": 7, "turned_by_degrees": 157, "cost_of_the_rest_of_its_way_when_taken_out_eV": 0.03}], "greatest_kinetic_energy_of_one_of_the_slab's_atoms_eV": {"Mo": {"in_the_trajectory": 18.36, "from_a_head-on_collision_of_two_free_atoms": 41.51}}, "where_the_energy_is_at_the_end_eV": {"the_motion_of_all_that_left": 7.32, "the_motion_of_all_that_stayed": 5.24, "potential_energy": 12.8, "taken_up_by_friction": 24.66, "lost_by_the_total's_error": -0.01}, "some_steps": {"columns": ["fs", "the projectile's depth, Å", "its kinetic energy, eV", "its nearest atom, Å", "the slab's kinetic energy, eV", "the potential energy, eV"], "rows": [[0.8, -4.16, 50.03, "Mo 4.19", 0.0, -0.03], [5.0, -3.59, 50.0, "Mo 3.69", 0.0, -0.02], [9.2, -3.03, 49.87, "Mo 3.24", 0.0, 0.1], [13.4, -2.47, 49.42, "Mo 2.87", 0.0, 0.55], [17.6, -1.91, 48.23, "Mo 2.46", 0.01, 1.73], [21.9, -1.35, 43.36, "Mo 1.93", 0.07, 6.5], [26.9, -0.82, 22.63, "Mo 1.48", 2.48, 24.95], [28.1, -0.72, 17.03, "Mo 1.45", 4.92, 28.19], [46.4, -0.52, 6.81, "Mo 1.85", 26.62, 16.56], [60.6, -1.06, 5.86, "Mo 2.14", 25.01, 19.13], [72.1, -1.72, 7.13, "Mo 2.93", 26.69, 16.09], [94.0, -3.01, 7.36, "Mo 4.25", 19.03, 22.25], [135.3, null, null, null, 10.32, 26.67], [470.0, null, null, null, 5.78, 12.99]]}}, "the_hardest_collision": {"about": "The step with the greatest force on the projectile, before anything had left. Its potential energy counts from the slab at rest and the projectile far away, and is a single point in each method on r²SCAN's structures. ", "fs": 28.1, "depth_Å": -0.72, "nearest_atom": "Mo", "distance_Å": 1.45, "r²SCAN_force_eV_per_Å": 71.4, "the_projectile's_kinetic_energy_eV": 17.03, "potential_energy_eV": {"r²SCAN": 28.19, "r²SCAN+rVV10": 27.98, "PBEsol": 26.89, "RPBE": 28.98}, "the_methods'_spread": "2.09 eV, which is 4% of the impact's energy", "potential_energy_in_tests_eV": {"r²SCAN with a cutoff of 600 eV": 28.05}}, "afterwards": {"about": "The slab was relaxed in r²SCAN to forces of 0.05 eV/Å, which can leave a few tenths of an eV of strain. The lasting energy is that of this slab, and of each atom or group that was taken out, relaxed and at rest, over the untouched slab's and the free projectile's. The other methods' are single points on r²SCAN's structures. One k-point couples the damage to its periodic images, so each method's value includes +0.62 eV, by which a shifted 2×2 mesh changes r²SCAN's on the same structures. Each atom's places are those of its periodic image that began nearest the first contact, which needn't be the one that was pushed.", "lasting_energy_eV (negative is downhill)": {"r²SCAN": 4.75, "r²SCAN+rVV10": 4.94, "PBEsol": 4.82, "RPBE": 4.33}, "methods_on_its_sign": "they agree", "starting_places_with_no_like_atom_within_1_Å": "2 Mo", "the_furthest_moves_of_over_1_Å": ["Mo from 4.04 -1.28 0.00 to 4.93 -3.45 1.98", "Mo from -3.06 2.74 0.00 to -3.94 4.90 1.98", "Mo from 1.67 0.06 0.00 to 4.08 -1.29 0.03", "Mo from -0.69 1.40 0.00 to -3.09 2.74 0.03"]}, "starting_structure": {"about": "36 atoms at and beneath the first contact, relaxed in r²SCAN. All places are in Cartesian Å, with x and y from the aim, and z from the host's top. The line of flight crosses x = y = 0 at z = 2.00.", "cell": [[8.532, -10.725, 0.0], [13.745, 4.022, 0.0], [0.0, 0.0, 22.8]], "atoms": ["Mo -1.17 -1.28 0.00", "Mo -0.69 1.40 0.00", "Mo 1.67 0.06 0.00", "Mo 1.20 -2.62 0.00", "Mo -3.54 0.06 0.00", "Mo -1.64 -3.96 0.00", "Mo 2.15 2.74 0.00", "Mo -3.06 2.74 0.00", "Mo -4.01 -2.62 0.00", "Mo -0.22 4.08 0.00", "Mo 4.04 -1.28 0.00", "Mo 0.73 -5.30 0.00", "Mo 4.52 1.40 0.00", "Mo 3.57 -3.96 0.00", "Mo -5.91 1.40 0.00", "Mo 0.25 -0.61 -2.12", "Mo -2.12 0.73 -2.12", "Mo 0.73 2.07 -2.12", "Mo -2.59 -1.95 -2.12", "Mo -0.22 -3.29 -2.12", "Mo 2.62 -1.95 -2.12", "Mo 3.10 0.73 -2.12", "Mo -1.64 3.41 -2.12", "Mo -4.96 -0.61 -2.12", "Mo -4.49 2.07 -2.12", "Mo 2.15 -4.63 -2.12", "Mo -3.07 -4.63 -2.12", "Mo 1.20 4.75 -2.12", "Mo 3.57 3.41 -2.12", "Mo -1.17 -1.28 -4.37", "Mo -0.70 1.40 -4.37", "Mo 1.67 0.06 -4.37", "Mo 1.20 -2.62 -4.37", "Mo -3.54 0.06 -4.37", "Mo -1.64 -3.96 -4.37", "Mo 2.15 2.74 -4.37"]}, "run_times": ["r²SCAN relaxation in VASP, 2 runs (130 atoms): 4,029 to 4,378 s each on 32 vCPUs (AMD EPYC).", "single points of a free atom or molecule in VASP, in several spin states (r²SCAN), 2 runs (1 atoms): 32 to 34 s each on 16 vCPUs (AMD EPYC, Intel Xeon).", "a leg of a r²SCAN trajectory in VASP, 3 runs (131 atoms): 3,968 to 12,939 s each on 32 vCPUs (AMD EPYC).", "single points in VASP (r²SCAN, r²SCAN+rVV10, PBEsol, RPBE), 3 runs (130 to 131 atoms): 1,727 to 2,795 s each on 32 vCPUs (AMD EPYC).", "single points of a free atom or molecule in VASP, in several spin states (r²SCAN, r²SCAN+rVV10, PBEsol, RPBE) (1 atoms): 54 s on 16 vCPUs (AMD EPYC).", "r²SCAN relaxation in VASP, after an impact (130 atoms): 4,898 s on 32 vCPUs (AMD EPYC).", "single point in VASP (r²SCAN), 4 runs (130 to 131 atoms): 1,979 to 15,741 s each on 32 vCPUs (AMD EPYC, Intel Xeon).", "r²SCAN single point in VASP, with Bader's charges by critic2 (130 atoms): 1,314 s on 32 vCPUs (AMD EPYC)."]}